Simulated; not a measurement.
{"property": "migration barrier of a dopant or an impurity", "host": "YF3", "host_structure": "orthorhombic", "guest": "H", "defect": "interstitial H", "charge": 1, "unpaired_electrons": 0, "choice_of_charge": "A rough first look in r²SCAN tried the charges +1 and −1. This one was taken as the lowest of those over part of the gap. It needn't be the stable one at a given Fermi level.", "definition": "The highest point of the lowest path that was found on which the guest can travel without end in at least one direction, counted from the defect's lowest form (a form is a relaxed local minimum), at a fixed charge and spin. As for diffusion in equilibrium, the path needn't pass through that form, though a guest that starts there has to get out of it first. The guest may take a host atom's site while that atom stays beside it (within 3.3 Å for the lowest form, unless the path has a lower one, and about 4.6 Å on the way, or 0.3 Å more in the larger cell). It leaves out the energy to form the defect, and any trapping at others.", "method": "Plane-wave PAW DFT in our DFT code, on the host's r²SCAN lattice, with the supercell fixed and all atoms free. Forms were relaxed from many starts and joined by climbing-image elastic bands, in r²SCAN at 420 eV, in 64 sites with one mean-value k-point. The search then went on from its low forms and hops in 256 sites with the Γ point. In all it took 112 relaxations and 83 bands in r²SCAN. r²SCAN's barrier is from single points on the deciding structures, at 520 eV with one mean-value k-point. HSE06's adds to each of those the change from r²SCAN to HSE06 in the 64-site cell, where both relaxed the forms and the bands. HSE06 had no search of its own. The barrier has no spin polarisation. Single points at 420 eV, with the searches' k-points, then tested the lowest form and the highest saddle against r²SCAN's triplet and, if that lay under 2.5 eV above, against a start with opposite spins. Warnings about magnetism can come from those. A charged cell has a uniform background, and no correction, which would nearly cancel in a barrier. There is no zero-point, thermal, spin–orbit or added dispersion term.", "known_errors": "Against measured barriers of interstitials, r²SCAN missed 13 in covalent semiconductors, mostly silicon, by 0.11 eV on average (at worst 0.75 too low); 5 of H, Li and He in TiO₂, SnO₂ and In₂O₃ by 0.42 eV on average (at worst 1.15 too low); and 10 loosely measured ones, most in nitrides, by 0.43 eV on average (at worst 1.15 too low). HSE06 did about as well. None was of a halogen or in HfO₂, ZrO₂ or Al₂O₃, and a measured barrier can include trapping or be along a harder direction. The search can miss a lower form or path. A second one, with other random starts and twice the effort, moved 3 of 97 barriers by over 0.1 eV. VASP, on the same structures, came within 0.02 eV of 18 r²SCAN barriers of closed-shell defects in hosts with a gap, on average, and 0.11 at worst.", "migration_barrier_eV": {"r2SCAN": 0.41, "HSE06": 0.41}, "r2SCAN_barrier_is_for_travel": "within the (0 1 0) plane", "directions": {"about": "These are r²SCAN's as relaxed, and those by extent count from form A. Directions and planes are in the conventional cell, and stand for their equivalents, which together may span more dimensions than one path does. All but the lowest had a lighter search, and so are upper bounds.", "r2SCAN_barriers_by_extent_of_travel_eV": {"within the (0 1 0) plane": 0.41, "in all three dimensions": 0.45}}, "path": {"about": "Structures and energies here are r²SCAN's as relaxed, before the final single points, and energies count from form A. A letter stands for all of a form's copies by symmetry, and a hop may be taken either way. Up to five of the lowest forms are listed, with those on the path. Other atoms than those named may lie well off their sites.", "forms": {"A": {"r2SCAN_energy_eV": 0.0, "is": "H between the sites. Nearest to the guest are 1 F at 1.05 Å and 1 F at 1.29 Å."}, "B": {"r2SCAN_energy_eV": 0.01, "is": "H between the sites. Nearest to the guest are 2 F at 1.08 to 1.23 Å."}, "C": {"r2SCAN_energy_eV": 0.09, "is": "H between the sites. Nearest to the guest are 2 F at 1.11 to 1.17 Å."}, "D": {"r2SCAN_energy_eV": 0.25, "is": "H between the sites. Nearest to the guest are 1 F at 1.05 Å and 1 F at 1.30 Å."}, "E": {"r2SCAN_energy_eV": 0.27, "is": "H between the sites. Nearest to the guest are 2 F at 1.11 to 1.19 Å."}}, "hops": [{"hop": 1, "between": ["E", "A"], "largest_moves": "H by 1.6 Å", "r2SCAN_energies_along_it_eV": [0.27, 0.39, 0.3, 0.26, 0.22, 0.09, 0.0]}, {"hop": 2, "between": ["C", "E"], "largest_moves": "H by 1.1 Å", "r2SCAN_energies_along_it_eV": [0.09, 0.23, 0.41, 0.33, 0.27], "is_the_highest": true}, {"hop": 3, "between": ["C", "B"], "largest_moves": "H by 0.9 Å", "r2SCAN_energies_along_it_eV": [0.09, 0.19, 0.12, 0.04, 0.01]}, {"hop": 4, "between": ["A", "B"], "largest_moves": "H by 0.8 Å", "r2SCAN_energies_along_it_eV": [0.0, 0.04, 0.09, 0.05, 0.01]}], "a_sequence_of_hops_that_repeats": [1, 2, 3, 4], "at_the_highest_saddle": "Nearest to the guest are 1 F at 0.98 Å and 2 F at 1.67 to 1.75 Å."}, "r2SCAN_as_relaxed_by_sites_in_the_supercell_eV": {"64": 0.42, "256": 0.41, "64, for the larger cell's form and saddle": 0.42}, "structures": {"about": "The cells are the host's r²SCAN ones. The atoms are those within 4.5 Å of the guest, in Å from it, as r²SCAN relaxed them. The saddle needn't lie beside the lowest form.", "space_group": "Pnma (62)", "conventional_cell_ang": [[6.374, 0.0, 0.0], [0.0, 6.862, 0.0], [0.0, 0.0, 4.377]], "supercell_ang": [[12.748, 0.0, -8.754], [-12.748, 0.0, -8.754], [0.0, 13.723, 8.754]], "lowest_form": ["H 0.00 0.00 0.00", "F 0.41 0.93 -0.25", "F -0.57 -0.83 0.81", "F -1.73 -0.14 -1.28", "Y -0.46 1.28 2.03", "F 1.41 -0.10 2.06", "F 0.23 -2.25 -1.10", "F 2.50 -0.96 -0.15", "F 1.39 -0.10 -2.34", "Y 1.28 -2.30 1.28", "Y -0.52 1.17 -2.77", "F -2.59 1.18 1.14", "Y -1.98 -2.30 -0.46", "Y 2.80 1.16 -1.02", "F -1.71 2.42 -1.24", "F -0.64 3.27 0.98", "F 1.47 2.45 2.03", "F 1.34 2.41 -2.27", "F -1.75 -0.12 3.18", "F -0.67 -1.00 -3.45", "F -0.65 -3.48 0.97", "Y -3.62 1.16 -0.94", "F -3.82 -0.98 -0.16", "F 0.21 -2.24 3.27", "F 3.72 1.15 1.09", "Y 1.22 -2.27 -3.17", "F -2.89 -2.24 1.86", "F 2.51 3.27 -0.16", "F 0.52 1.21 4.11", "F 2.52 -3.54 -0.15", "F -2.70 1.17 -3.29", "F -1.80 2.48 3.25", "F -2.94 -2.29 -2.50"], "highest_saddle": ["H 0.00 0.00 0.00", "F -0.15 -0.27 0.93", "F -0.91 0.94 -1.05", "F 0.75 -1.07 -1.16", "F 1.94 1.04 0.04", "F -0.29 2.31 1.06", "F -2.32 -1.09 -0.04", "Y -0.54 -2.56 0.14", "Y 1.07 1.10 -2.13", "Y -2.26 1.10 0.79", "Y 1.05 1.12 2.49", "F 1.65 -2.41 0.83", "F -1.21 0.98 2.98", "F -0.35 -0.22 -3.37", "F 0.77 -1.07 3.15", "F 0.81 3.20 -1.21", "F -1.48 -2.42 -2.10", "F -1.48 -2.37 2.21", "F 2.87 -0.21 2.11", "F 2.90 -0.24 -2.27", "Y 2.68 -2.39 -1.47", "F 0.80 -3.69 -1.23", "F -2.38 3.18 -0.07", "F -3.41 -0.22 -2.24", "F -0.37 2.32 -3.35", "F 3.95 -1.10 -0.07", "F -3.51 -0.23 2.12", "F 2.90 2.35 2.12", "Y 4.17 1.05 0.71", "F 2.94 2.35 -2.28", "F -2.44 -3.71 -0.07", "Y -2.22 1.04 -3.76"]}, "warnings_in_any_run_including_those_set_aside": {"cutoff_below_recommended": "The cutoff of 420 eV is below the recommended 500 eV.", "neb_end_point": "The first end point is at least 0.053 eV higher than another geometry on the same side of the energy maximum, so the barrier from this end point is underestimated.", "lost_moment": "An atom or the cell lost its initial magnetic moment."}, "run_times": ["a first look at one charge, with several r²SCAN relaxations side by side, in our DFT code (65 atoms): 79 s on 16 vCPUs (AMD EPYC).", "a stretch of the search, which is many r²SCAN relaxations and elastic bands, in our DFT code, 2 runs (65 to 257 atoms): 2,240 to 5,544 s each on 16 vCPUs (AMD EPYC).", "r²SCAN single point, in our DFT code, 2 runs (65 atoms): 15 to 17 s each on 16 vCPUs (AMD EPYC).", "r²SCAN single point, at the higher cutoff and on the finer mesh, in our DFT code, 6 runs (257 atoms): 78 to 110 s each on 16 vCPUs (AMD EPYC).", "relaxations in r²SCAN and then in HSE06, in our DFT code, 2 runs (65 atoms): 47 to 59 s each on 16 vCPUs (AMD EPYC).", "elastic bands in r²SCAN and then in HSE06, with their ends' relaxations, in our DFT code, 4 runs (65 atoms): 143 to 185 s each on 16 vCPUs (AMD EPYC).", "HSE06 single point, in our DFT code (65 atoms): 42 s on 16 vCPUs (AMD EPYC).", "r²SCAN single points that test a closed shell against spin-polarised states, in our DFT code, 3 runs (65 to 257 atoms): 42 to 285 s each on 16 vCPUs (AMD EPYC)."]}